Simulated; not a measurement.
{"formula": "Zn3GeF8", "space_group": "Cm", "property": "surface energy and band edges", "of": {"face": "(1 1 -1)", "terminations": ["F, with F at 0.21 Å, Zn at 0.44 Å and 2 F at 1.30 Å beneath it as cut", "F, with Zn at 0.47 Å, F at 0.91 Å and F at 1.25 Å beneath it as cut"]}, "method": {"name": "r²SCAN on a slab", "program": "dft"}, "notes": ["The cut parts a slightly buckled plane of atoms, and a face that ends in the whole plane can have very different values.", "The cut breaks 7.9 Zn–F (1.97 to 2.11 Å) and 2.0 Ge–F (2.11 Å) bonds per nm², for the two new faces together.", "The slab's two sides differ, so its energy and stress are their means, and any pair of numbers is in the order of the terminations.", "The slab is bare and stoichiometric. A learned potential (PET-OMat) chose its cut.", "The remaining notes are on the crystal's structure and ground state.", "The gap of a halide in r²SCAN is typically 25 to 35% too narrow, by our tests."], "caution": "Some of these results are doubtful; see the notes after them.", "structure": {"cell": {"a": 11.859, "b": 4.043, "c": 8.553, "beta": 116.78}, "sites": [["Zn", "2a", 0, 0, 0], ["Zn", "2a", 0.0907, 0, 0.4676], ["Zn", "2a", 0.2743, 0, 0.9261], ["Ge", "2a", 0.3608, 0, 0.4214], ["F", "2a", 0.0947, 0, 0.87], ["F", "2a", 0.1039, 0, 0.2546], ["F", "2a", 0.2372, 0, 0.6773], ["F", "2a", 0.3198, 0, 0.1887], ["F", "2a", 0.4666, 0, 0.9897], ["F", "2a", 0.5437, 0, 0.4758], ["F", "2a", 0.8172, 0, 0.9472], ["F", "2a", 0.9073, 0, 0.4063]], "relaxed_in": "r²SCAN", "starting_structure": "a calculated one from the Alexandria database", "slab": {"atoms": 60, "thickness_A": 18.1, "surface_cell": {"a": 6.26, "b": 8.17, "gamma": 99.2}}}, "values": {"mean_surface_energy_J_per_m2": null, "ionisation_energy_eV": null, "electron_affinity_eV": null}, "ground_state": {"method": "r²SCAN", "program": "dft", "energy_above_hull_meV_per_atom": 109, "magnetic_order": "none"}, "notes_on_the_results": {"notes": ["As cut, the slab has an electric field inside, from a polar cut or from charge that passes between its sides, and it wasn't relaxed. Another termination of this face needn't have one. Such a field tilts a slab's levels, and makes its energy depend on its thickness. So its figures are unreliable, and none is given as a value."], "on_the_method": {"known_error": "None applies, since it gives no value."}}, "run_times": {"this_property": ["The learned potential PET-OMat, first guess at the structure, which DFT may not use (12 atoms): 10 s on 4 vCPUs (AMD EPYC).", "The learned potential PET-OMat, screening and relaxations of candidate slabs, 5 runs (at most 128 atoms): from 78 s (1 face) to 6.0 min (13 faces) on 16 vCPUs (AMD EPYC), summing to 17 min.", "r²SCAN relaxation in a fixed cell, 2 runs (4 k-points, cell with vacuum): 31 s (72 atoms, 6 steps) and 50 s (108 atoms, 9 steps) on 16 vCPUs.", "r²SCAN single point, 16 runs: from 15 s (72 atoms, 4 k-points, cell with vacuum) to 7.0 min (72 atoms, 54 k-points, cell with vacuum) on 16 vCPUs, summing to 29 min.", "r²SCAN single point, 6 runs: from 17 s (12 atoms, 72 k-points) to 62 s (24 atoms, 54 k-points) on 4 vCPUs (Intel Xeon), summing to 3.0 min.", "r²SCAN single point with band energies (108 atoms, 6 k-points, bands at 17 k-points, cell with vacuum): 2.2 min on 16 vCPUs (Intel Xeon).", "r²SCAN single point with band energies, 2 runs (12 atoms, bands at 1 k-point): 10 s (45 k-points) and 12 s (30 k-points) on 4 vCPUs (Intel Xeon).", "HSE06 single point with band energies (12 atoms, 30 k-points, bands at 5 k-points): 10 s on 16 vCPUs (AMD EPYC).", "HSE06 single point (72 atoms, 4 k-points, cell with vacuum): 4.3 min on 16 vCPUs (Intel Xeon).", "Together these used 15 vCPU-hours.", "These runs were for 7 cuts of its faces together."]}}